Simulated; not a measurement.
{"formula": "Y3RuPd2", "space_group": "P4/mmm", "property": "optical response and colour of a metal", "method": {"name": "r²SCAN", "program": "dft", "known_error": "In our tests on 21 metals, its reflectance near 633 nm missed the measured one by 4 percentage points in the median, but by 19 to 28 in copper, TiN and AuAl₂, and in an earlier test by 38 in VN."}, "notes": ["The spectrum is that of independent particles, without local fields or spin–orbit coupling. The free electrons' damping isn't calculated, but taken as 0.1 eV. The transitions between bands are smeared by 0.1 eV, and their lifetimes, which would smooth peaks and dips, are left out.", "A reflectance is a flat surface's at normal incidence, and the colour is that of its mirror reflection in daylight. They and ε are means over polarisations. The film is free-standing and has that mean ε, and the sunlight is AM1.5G. The sphere is far smaller than the wavelength, and a value for a range is a mean over photon energy.", "The lowest plasmon is taken as the first energy at which ε₁ rises through zero with an ε₂ under 2, or under 5 if that zero is sharp. The strongest peak of energy loss can lie far higher. Over 8 eV ε₁ often grazes zero, so the plasmon can be many eV wide, and another zero could have counted. Its energy hasn't been tested against measurement."], "values": {"unscreened_plasma_energy_of_free_electrons_eV": 4.78, "least_unscreened_plasma_energy_over_polarisations_eV": 4.18, "polarisation_of_plasmon_and_onset": "along c", "lowest_plasmon_eV": 11.49, "interband_onset_eV": null, "reflectance_percent": {"450 nm": 42, "550 nm": 51, "633 nm": 58, "650 nm": 59}, "permittivity_at_633_nm": {"ε1": -5.4, "ε2": 14}, "interband_ε2": {"0.5 eV": 39, "0.75 eV": 42, "1 eV": 36, "1.25 eV": 29, "1.5 eV": 18, "2 eV": 13, "3 eV": 7.4, "5 eV": 8.4}, "plasmonic_quality_−ε1/ε2_at_633_nm": 0.39, "colour_CIELAB": {"L*": 77, "a*": 2, "b*": 10, "C*": 10}, "sunlight_absorbed_by_an_opaque_piece_percent": 39, "daylight_through_a_10_nm_film_percent": 36, "width_of_hyperbolic_range_eV": 0.0, "absorption_of_a_small_sphere_in_water_um2_per_um3": {"400 to 700 nm": 25, "700 to 1350 nm": 5.4}, "mean_interband_ε2_from_800_to_2500_nm": 33}, "structure": {"cell": {"a": 3.44, "c": 10.516}, "sites": [["Y", "1a", 0, 0, 0], ["Y", "2g", 0, 0, 0.3423], ["Ru", "1d", 0.5, 0.5, 0.5], ["Pd", "2h", 0.5, 0.5, 0.1668]], "relaxed_in": "r²SCAN", "starting_structure": "a calculated one from the Alexandria database"}, "ground_state": {"method": "r²SCAN", "program": "dft", "energy_above_hull_meV_per_atom": 11, "magnetic_order": "none"}, "notes_on_the_results": {"notes": ["The free electrons' plasma energy is 4.78 eV (4.2 across c and 5.8 along c). The plasmon is given for light polarised along c, where the crystal conducts best. That polarisation's ε₁ first rises through zero at 2.73 eV, but with an ε₂ of 6.2 that is too damped to count as a plasmon. The lowest zero that is sharp, or has little loss, is the plasmon at 11.49 eV.", "Up to 8 eV, the mean ε₂ of the transitions between bands has a local peak of 11 at 4.2 eV. For light polarised along c, the ε₂ of the transitions between bands is already over 1 at 0.3 eV, the lowest energy that is looked at, so no onset is given. A clear window, in which it stays under 1 just above the plasmon, is looked for only where the plasmon lies under 5 eV.", "At 633 nm, depending on the polarisation, it reflects 57% across c and 62% along c, a contrast of 6 points by the unrounded values.", "Between 0.5 and 5 eV, a small sphere of it in water absorbs with its most prominent peak at 2.80 eV, where its cross-section for each volume is 34 μm² per μm³ and ε is −2.0 + 8.6i for the polarisation that absorbs most. By 5 eV that cross-section has risen further, to 52. The sphere's plasmon needs ε₁ near −3.5 and a small ε₂.", "From 5.34 eV to 5.99 eV, ε₁ is negative for one polarisation and positive for another, and that is the widest of several such stretches. But to count as hyperbolic it has to be larger in size than ε₂ in both, and no such range is 0.05 eV wide. Within that stretch it comes nearest at 5.60 eV, where ε is −1.7 + 8.6i across c and 1.5 + 7.5i along c."]}, "run_times": {"this_property": ["r²SCAN single point with independent-particle optics (6 atoms, 486 k-points, 112 bands, k·p interpolation between the k-points): 62 s on 4 vCPUs (AMD EPYC)."]}}